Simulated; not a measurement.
{"material": "amorphous Nd₂Si₂O₇ on GaN", "family": "amorphous insulators on GaN and silicon carbide", "design": {"channel": "GaN", "host": "Si", "guest": "Nd", "share": 0.5, "nitrogen": 0}, "what": "one periodic stack of amorphous Nd₂Si₂O₇ and GaN(0001), with two interfaces", "formula": "Ga120Nd20H18N120O79Si20", "method": "Quenched from the melt with the learned potential PET-MAD, and partly relaxed in r²SCAN (our DFT code) with the channel's inner planes held. The barriers use this stack's line-up, HSE06 edges for the channel, and dielectric-dependent PBE0 edges for the vibrating glass. The channel is two mirrored halves, whose backs are capped with hydrogen and face each other across a gap.", "check_against_measurements": {"summary": "Barriers for holes were compared with 18 photoemission values from three groups, mostly of simple oxides on GaN. A change of insulator within one group's values was 0.63 eV off, against 1.03 eV for predicting no change, but among the metal oxides alone it was hardly better than predicting no change. Barriers for electrons failed the same check (1.6 eV off, no better than no change), and oxynitrides, the interface's own dipole and the other properties are unchecked.", "properties": {"barrier for holes": {"bar": "missed, with an error in a change of 0.63 eV, where 0.5 was allowed and predicting no change gives 1.03", "least_change_taken_as_resolved": "0.65 eV"}}, "failed": {"barrier for electrons": "an error in a change of 1.63 eV, against a bar of 0.50 and 1.60 for predicting no change"}}, "known_limit": "Against 12 measured cases on GaN and SiC, ten of this method's conduction edges were within about 0.8 eV, as often high as low. MgO's was about 3 eV too low, and that of an oxide of Al and Ti 1.5 eV too high. So a change in the barrier for electrons between insulators was no better than predicting none. Where our DFT code holds a lanthanide's 4f shell in the core, it uses pslibrary's PAW files with an added f projector. That projector was set by agreement with VASP, so a repeat in VASP isn't wholly independent.", "caveats": ["The learned potential treated Nd as La. DFT has Nd with its 4f shell in the core, so the edges leave out any 4f levels.", "By our own rule, a cell is partly crystallised if its cations' strongest Bragg peak is over half a perfect crystal's. Glassy ones have 0.15 to 0.4 of it, and some lie between.", "The hybrid's gaps of these glasses can miss those of real films by about 2 eV either way. Silica's is 9.9 eV against a measured 8.9 (Afanas'ev and Stesmans, 2000), and MgO's barriers on GaN are 2.3 eV for holes and 0.1 for electrons, against a measured 1.2 and 2.8 (Supardan and colleagues, 2019)."], "against_photoemission": "This very pair wasn't compared. In the check's SiO₂ on GaN, the barrier for holes is within 0.1 eV of the median of 2 series of measurements (whose values span 1.2 eV). This design may miss by another amount.", "quench_ps": 13.8, "partly_crystallised": false, "strongest_bragg_peak_of_the_cations": 0.22, "barriers_ev": {"electrons": 2.223, "holes": 1.311}, "r2scan_gap_at_one_k_point_ev": 2.068, "largest_force_left_ev_angstrom": 0.12, "structure_from_learned_potential": {"lattice_angstrom": [[9.567, 5.524, 0.0], [-9.567, 5.524, 0.0], [0.0, 0.0, 47.09]], "sites_fractional": [["Ga", 0.001, 0.4996, 0.5953], ["Ga", 0.1663, 0.8416, 0.5963], ["Ga", 0.9964, 0.002, 0.5981], ["Ga", 0.1727, 0.3401, 0.5979], ["Ga", 0.33, 0.6688, 0.5967], ["Ga", 0.3319, 0.1638, 0.589], ["Ga", 0.5042, 0.5008, 0.5955], ["Ga", 0.6641, 0.8258, 0.5984], ["Ga", 0.5016, 0.0, 0.5939], ["Ga", 0.664, 0.3319, 0.594], ["Ga", 0.8392, 0.6653, 0.5966], ["Ga", 0.8313, 0.1647, 0.5946], ["N", 0.1655, 0.6716, 0.5827], ["N", 0.3367, 0.0007, 0.5804], ["N", 0.1667, 0.1701, 0.5835], ["N", 0.3373, 0.5048, 0.5829], ["N", 0.4995, 0.8309, 0.5833], ["N", 0.4976, 0.3326, 0.5812], ["N", 0.6726, 0.6659, 0.5825], ["N", 0.8267, 0.9955, 0.583], ["N", 0.6663, 0.1665, 0.5805], ["N", 0.8327, 0.4971, 0.582], ["N", 0.9988, 0.8372, 0.5825], ["N", 0.003, 0.3322, 0.5831], ["Ga", 0.1668, 0.6677, 0.541], ["Ga", 0.3336, 0.9985, 0.5392], ["Ga", 0.1644, 0.167, 0.5407], ["Ga", 0.3338, 0.5008, 0.5412], ["Ga", 0.5005, 0.8323, 0.5412], ["Ga", 0.501, 0.3347, 0.5395], ["Ga", 0.6684, 0.6675, 0.5411], ["Ga", 0.8318, 0.9984, 0.5414], ["Ga", 0.6668, 0.1666, 0.5399], ["Ga", 0.8336, 0.5004, 0.5406], ["Ga", 0.9995, 0.8339, 0.5412], ["Ga", 0.0005, 0.3332, 0.5411], ["N", 0.0, 0.5, 0.5271], ["N", 0.1667, 0.8333, 0.5271], ["N", 0.0, 0.0, 0.5271], ["N", 0.1667, 0.3333, 0.5271], ["N", 0.3333, 0.6667, 0.5271], ["N", 0.3333, 0.1667, 0.5271], ["N", 0.5, 0.5, 0.5271], ["N", 0.6667, 0.8333, 0.5271], ["N", 0.5, 0.0, 0.5271], ["N", 0.6667, 0.3333, 0.5271], ["N", 0.8333, 0.6667, 0.5271], ["N", 0.8333, 0.1667, 0.5271], ["Ga", 0.0, 0.5, 0.4855], ["Ga", 0.1667, 0.8333, 0.4855], ["Ga", 0.0, 0.0, 0.4855], ["Ga", 0.1667, 0.3333, 0.4855], ["Ga", 0.3333, 0.6667, 0.4855], ["Ga", 0.3333, 0.1667, 0.4855], ["Ga", 0.5, 0.5, 0.4855], ["Ga", 0.6667, 0.8333, 0.4855], ["Ga", 0.5, 0.0, 0.4855], ["Ga", 0.6667, 0.3333, 0.4855], ["Ga", 0.8333, 0.6667, 0.4855], ["Ga", 0.8333, 0.1667, 0.4855], ["N", 0.1667, 0.6667, 0.4719], ["N", 0.3333, 1.0, 0.4719], ["N", 0.1667, 0.1667, 0.4719], ["N", 0.3333, 0.5, 0.4719], ["N", 0.5, 0.8333, 0.4719], ["N", 0.5, 0.3333, 0.4719], ["N", 0.6667, 0.6667, 0.4719], ["N", 0.8333, 1.0, 0.4719], ["N", 0.6667, 0.1667, 0.4719], ["N", 0.8333, 0.5, 0.4719], ["N", 0.0, 0.8333, 0.4719], ["N", 1.0, 0.3333, 0.4719], ["Ga", 0.1667, 0.6667, 0.4304], ["Ga", 0.3333, 1.0, 0.4304], ["Ga", 0.1667, 0.1667, 0.4304], ["Ga", 0.3333, 0.5, 0.4304], ["Ga", 0.5, 0.8333, 0.4304], ["Ga", 0.5, 0.3333, 0.4304], ["Ga", 0.6667, 0.6667, 0.4304], ["Ga", 0.8333, 1.0, 0.4304], ["Ga", 0.6667, 0.1667, 0.4304], ["Ga", 0.8333, 0.5, 0.4304], ["Ga", 0.0, 0.8333, 0.4304], ["Ga", 1.0, 0.3333, 0.4304], ["N", 0.0, 0.5, 0.4168], ["N", 0.1667, 0.8333, 0.4168], ["N", 0.0, 0.0, 0.4168], ["N", 0.1667, 0.3333, 0.4168], ["N", 0.3333, 0.6667, 0.4168], ["N", 0.3333, 0.1667, 0.4168], ["N", 0.5, 0.5, 0.4168], ["N", 0.6667, 0.8333, 0.4168], ["N", 0.5, 0.0, 0.4168], ["N", 0.6667, 0.3333, 0.4168], ["N", 0.8333, 0.6667, 0.4168], ["N", 0.8333, 0.1667, 0.4168], ["Ga", 0.0, 0.5, 0.3752], ["Ga", 0.1667, 0.8333, 0.3752], ["Ga", 0.0, 0.0, 0.3752], ["Ga", 0.1667, 0.3333, 0.3752], ["Ga", 0.3333, 0.6667, 0.3752], ["Ga", 0.3333, 0.1667, 0.3752], ["Ga", 0.5, 0.5, 0.3752], ["Ga", 0.6667, 0.8333, 0.3752], ["Ga", 0.5, 0.0, 0.3752], ["Ga", 0.6667, 0.3333, 0.3752], ["Ga", 0.8333, 0.6667, 0.3752], ["Ga", 0.8333, 0.1667, 0.3752], ["N", 0.1667, 0.6667, 0.3616], ["N", 0.3333, 1.0, 0.3616], ["N", 0.1667, 0.1667, 0.3616], ["N", 0.3333, 0.5, 0.3616], ["N", 0.5, 0.8333, 0.3616], ["N", 0.5, 0.3333, 0.3616], ["N", 0.6667, 0.6667, 0.3616], ["N", 0.8333, 1.0, 0.3616], ["N", 0.6667, 0.1667, 0.3616], ["N", 0.8333, 0.5, 0.3616], ["N", 0.0, 0.8333, 0.3616], ["N", 1.0, 0.3333, 0.3616], ["H", 0.3333, 1.0, 0.34], ["H", 0.1667, 0.1667, 0.34], ["H", 0.3333, 0.5, 0.34], ["H", 0.5, 0.8333, 0.34], ["H", 0.6667, 0.6667, 0.34], ["H", 0.6667, 0.1667, 0.34], ["H", 0.8333, 0.5, 0.34], ["H", 0.0, 0.8333, 0.34], ["H", 1.0, 0.3333, 0.34], ["Ga", 0.0034, 0.4999, 0.9979], ["Ga", 0.1641, 0.8354, 0.9996], ["Ga", 0.997, 0.9983, 0.0033], ["Ga", 0.1669, 0.3295, 0.0014], ["Ga", 0.3329, 0.6645, 0.0034], ["Ga", 0.3328, 0.1657, 0.0004], ["Ga", 0.5021, 0.5012, 0.0017], ["Ga", 0.6682, 0.8323, 0.9979], ["Ga", 0.5007, 0.9987, 0.0018], ["Ga", 0.667, 0.3312, 0.0019], ["Ga", 0.8331, 0.6671, 0.0003], ["Ga", 0.8346, 0.1642, 0.9992], ["N", 0.1675, 0.6679, 0.0123], ["N", 0.3314, 0.9981, 0.014], ["N", 0.1673, 0.1646, 0.0144], ["N", 0.333, 0.4994, 0.0142], ["N", 0.4993, 0.8304, 0.0131], ["N", 0.4998, 0.3336, 0.0142], ["N", 0.6672, 0.6664, 0.0138], ["N", 0.8297, 0.9974, 0.0143], ["N", 0.6692, 0.1658, 0.0145], ["N", 0.8364, 0.4998, 0.0121], ["N", 0.9981, 0.8307, 0.0152], ["N", 0.0028, 0.335, 0.0131], ["Ga", 0.1659, 0.6669, 0.055], ["Ga", 0.3326, 0.9997, 0.0552], ["Ga", 0.1671, 0.1663, 0.0558], ["Ga", 0.3333, 0.4995, 0.056], ["Ga", 0.5011, 0.8336, 0.0553], ["Ga", 0.4999, 0.3331, 0.0556], ["Ga", 0.6675, 0.6676, 0.0551], ["Ga", 0.8322, 0.9997, 0.0553], ["Ga", 0.6678, 0.1667, 0.0555], ["Ga", 0.8343, 0.5005, 0.0547], ["Ga", 0.9998, 0.8328, 0.0558], ["Ga", 0.9999, 0.3335, 0.0547], ["N", 0.0, 0.5, 0.0687], ["N", 0.1667, 0.8333, 0.0687], ["N", 0.0, 0.0, 0.0687], ["N", 0.1667, 0.3333, 0.0687], ["N", 0.3333, 0.6667, 0.0687], ["N", 0.3333, 0.1667, 0.0687], ["N", 0.5, 0.5, 0.0687], ["N", 0.6667, 0.8333, 0.0687], ["N", 0.5, 0.0, 0.0687], ["N", 0.6667, 0.3333, 0.0687], ["N", 0.8333, 0.6667, 0.0687], ["N", 0.8333, 0.1667, 0.0687], ["Ga", 0.0, 0.5, 0.1103], ["Ga", 0.1667, 0.8333, 0.1103], ["Ga", 0.0, 0.0, 0.1103], ["Ga", 0.1667, 0.3333, 0.1103], ["Ga", 0.3333, 0.6667, 0.1103], ["Ga", 0.3333, 0.1667, 0.1103], ["Ga", 0.5, 0.5, 0.1103], ["Ga", 0.6667, 0.8333, 0.1103], ["Ga", 0.5, 0.0, 0.1103], ["Ga", 0.6667, 0.3333, 0.1103], ["Ga", 0.8333, 0.6667, 0.1103], ["Ga", 0.8333, 0.1667, 0.1103], ["N", 0.1667, 0.6667, 0.1239], ["N", 0.3333, 1.0, 0.1239], ["N", 0.1667, 0.1667, 0.1239], ["N", 0.3333, 0.5, 0.1239], ["N", 0.5, 0.8333, 0.1239], ["N", 0.5, 0.3333, 0.1239], ["N", 0.6667, 0.6667, 0.1239], ["N", 0.8333, 1.0, 0.1239], ["N", 0.6667, 0.1667, 0.1239], ["N", 0.8333, 0.5, 0.1239], ["N", 0.0, 0.8333, 0.1239], ["N", 1.0, 0.3333, 0.1239], ["Ga", 0.1667, 0.6667, 0.1655], ["Ga", 0.3333, 1.0, 0.1655], ["Ga", 0.1667, 0.1667, 0.1655], ["Ga", 0.3333, 0.5, 0.1655], ["Ga", 0.5, 0.8333, 0.1655], ["Ga", 0.5, 0.3333, 0.1655], ["Ga", 0.6667, 0.6667, 0.1655], ["Ga", 0.8333, 1.0, 0.1655], ["Ga", 0.6667, 0.1667, 0.1655], ["Ga", 0.8333, 0.5, 0.1655], ["Ga", 0.0, 0.8333, 0.1655], ["Ga", 1.0, 0.3333, 0.1655], ["N", 0.0, 0.5, 0.1791], ["N", 0.1667, 0.8333, 0.1791], ["N", 0.0, 0.0, 0.1791], ["N", 0.1667, 0.3333, 0.1791], ["N", 0.3333, 0.6667, 0.1791], ["N", 0.3333, 0.1667, 0.1791], ["N", 0.5, 0.5, 0.1791], ["N", 0.6667, 0.8333, 0.1791], ["N", 0.5, 0.0, 0.1791], ["N", 0.6667, 0.3333, 0.1791], ["N", 0.8333, 0.6667, 0.1791], ["N", 0.8333, 0.1667, 0.1791], ["Ga", 0.0, 0.5, 0.2206], ["Ga", 0.1667, 0.8333, 0.2206], ["Ga", 0.0, 0.0, 0.2206], ["Ga", 0.1667, 0.3333, 0.2206], ["Ga", 0.3333, 0.6667, 0.2206], ["Ga", 0.3333, 0.1667, 0.2206], ["Ga", 0.5, 0.5, 0.2206], ["Ga", 0.6667, 0.8333, 0.2206], ["Ga", 0.5, 0.0, 0.2206], ["Ga", 0.6667, 0.3333, 0.2206], ["Ga", 0.8333, 0.6667, 0.2206], ["Ga", 0.8333, 0.1667, 0.2206], ["N", 0.1667, 0.6667, 0.2342], ["N", 0.3333, 1.0, 0.2342], ["N", 0.1667, 0.1667, 0.2342], ["N", 0.3333, 0.5, 0.2342], ["N", 0.5, 0.8333, 0.2342], ["N", 0.5, 0.3333, 0.2342], ["N", 0.6667, 0.6667, 0.2342], ["N", 0.8333, 1.0, 0.2342], ["N", 0.6667, 0.1667, 0.2342], ["N", 0.8333, 0.5, 0.2342], ["N", 0.0, 0.8333, 0.2342], ["N", 1.0, 0.3333, 0.2342], ["H", 0.3333, 1.0, 0.2559], ["H", 0.1667, 0.1667, 0.2559], ["H", 0.3333, 0.5, 0.2559], ["H", 0.5, 0.8333, 0.2559], ["H", 0.6667, 0.6667, 0.2559], ["H", 0.6667, 0.1667, 0.2559], ["H", 0.8333, 0.5, 0.2559], ["H", 0.0, 0.8333, 0.2559], ["H", 1.0, 0.3333, 0.2559], ["Nd", 0.6038, 0.5054, 0.7705], ["O", 0.43, 0.6522, 0.8486], ["Si", 0.206, 0.3792, 0.7874], ["Si", 0.5508, 0.9692, 0.8068], ["O", 0.2222, 0.0903, 0.7468], ["O", 0.2095, 0.0224, 0.6889], ["Nd", 0.3391, 0.0711, 0.7914], ["Nd", 0.3127, 0.3398, 0.8607], ["Nd", 0.9945, 0.6907, 0.8064], ["O", 0.5843, 0.8356, 0.8055], ["O", 0.5343, 0.1784, 0.9186], ["O", 0.8407, 0.4547, 0.7946], ["O", 0.0051, 0.5014, 0.6345], ["O", 0.6363, 0.7745, 0.6366], ["O", 0.686, 0.6331, 0.6778], ["O", 0.1249, 0.8315, 0.9614], ["Si", 0.1391, 0.5358, 0.9342], ["O", 0.1607, 0.4177, 0.8601], ["O", 0.3053, 0.6659, 0.6367], ["O", 0.5331, 0.9309, 0.9037], ["O", 0.8585, 0.7164, 0.7691], ["O", 0.7958, 0.1756, 0.6331], ["O", 0.6318, 0.9591, 0.709], ["O", 0.6655, 0.1731, 0.8751], ["O", 0.235, 0.1317, 0.891], ["O", 0.2937, 0.9148, 0.7258], ["Si", 0.5321, 0.069, 0.8938], ["O", 0.1147, 0.4371, 0.8051], ["Nd", 0.8341, 0.2812, 0.9253], ["O", 0.4467, 0.2092, 0.7154], ["O", 0.8838, 0.6612, 0.635], ["Si", 0.5793, 0.6298, 0.6546], ["O", 0.6532, 0.658, 0.8299], ["Si", 0.2961, 0.0701, 0.7183], ["O", 0.0358, 0.6633, 0.7387], ["Si", 0.3386, 0.4574, 0.9466], ["Nd", 0.7025, 0.8652, 0.9162], ["O", 0.532, 0.4951, 0.6336], ["Nd", 0.3062, 0.8786, 0.6667], ["O", 0.2938, 0.5805, 0.9503], ["Si", 0.6894, 0.5935, 0.8584], ["O", 0.8103, 0.474, 0.9095], ["O", 0.8449, 0.6949, 0.9609], ["Nd", 0.2986, 0.4846, 0.725], ["O", 0.5033, 0.0232, 0.9633], ["Nd", 0.8432, 0.1107, 0.8535], ["O", 0.1053, 0.6144, 0.8425], ["O", 0.9789, 0.866, 0.918], ["O", 0.7883, 0.0206, 0.7526], ["Nd", 0.8737, 0.2693, 0.7746], ["O", 0.2138, 0.3227, 0.9634], ["O", 0.5135, 0.0173, 0.6338], ["Nd", 0.981, 0.987, 0.7528], ["Nd", 0.3196, 0.7641, 0.868], ["Nd", 0.9768, 0.6849, 0.8909], ["O", 0.6904, 0.1186, 0.8138], ["Nd", 0.5423, 0.8249, 0.7472], ["O", 0.4266, 0.9297, 0.829], ["Si", 0.4994, 0.1576, 0.9527], ["O", 0.3606, 0.416, 0.9149], ["O", 0.162, 0.6507, 0.9102], ["O", 0.875, 0.0939, 0.9034], ["O", 0.1121, 0.3165, 0.7588], ["O", 0.9823, 0.0254, 0.6353], ["Nd", 0.0867, 0.1533, 0.9246], ["Si", 0.2713, 0.5267, 0.6552], ["Si", 0.6483, 0.1646, 0.6441], ["O", 0.8288, 0.5917, 0.8482], ["O", 0.2133, 0.2585, 0.8071], ["Si", 0.0729, 0.4547, 0.8385], ["O", 0.2873, 0.6851, 0.7395], ["Si", 0.8899, 0.6707, 0.7368], ["O", 0.5289, 0.3017, 0.7948], ["O", 0.9083, 0.3462, 0.8424], ["O", 0.1389, 0.8738, 0.8604], ["Si", 0.5818, 0.7566, 0.8358], ["O", 0.3628, 0.4881, 0.7791], ["O", 0.6337, 0.2961, 0.6324], ["O", 0.7159, 0.6688, 0.8892], ["O", 0.4889, 0.5073, 0.9622], ["O", 0.3307, 0.1383, 0.8405], ["O", 0.9248, 0.8096, 0.7192], ["O", 0.0794, 0.382, 0.9202], ["O", 0.9401, 0.115, 0.8024], ["Si", 0.2554, 0.0348, 0.8673], ["O", 0.0813, 0.9808, 0.8011], ["Si", 0.9883, 0.8389, 0.9515], ["O", 0.8565, 0.1709, 0.9615], ["Nd", 0.633, 0.3925, 0.687], ["O", 0.8373, 0.2388, 0.7241], ["O", 0.3757, 0.0045, 0.8813], ["Si", 0.9575, 0.5916, 0.6546], ["O", 0.6561, 0.8251, 0.9601], ["O", 0.5664, 0.4327, 0.8642], ["O", 0.172, 0.4889, 0.6834], ["O", 0.5226, 0.608, 0.736], ["O", 0.916, 0.0731, 0.702], ["Nd", 0.9663, 0.8838, 0.6691], ["Nd", 0.9372, 0.2997, 0.674], ["O", 0.8626, 0.4717, 0.6776], ["Si", 0.7873, 0.0729, 0.719], ["O", 0.4235, 0.5754, 0.6714], ["Nd", 0.6821, 0.3249, 0.8327], ["O", 0.0228, 0.5113, 0.9586], ["O", 0.3641, 0.169, 0.9611], ["O", 0.1963, 0.3826, 0.6366], ["O", 0.6415, 0.308, 0.9623], ["O", 0.0748, 0.7195, 0.673], ["O", 0.2, 0.8159, 0.7778], ["O", 0.0611, 0.1125, 0.8498], ["O", 0.6688, 0.191, 0.6773], ["O", 0.197, 0.912, 0.6321], ["Nd", 0.614, 0.4613, 0.9221], ["O", 0.5027, 0.9844, 0.7753], ["Si", 0.0702, 0.1069, 0.816], ["Si", 0.2037, 0.7699, 0.7452], ["O", 0.7522, 0.5207, 0.7312], ["O", 0.999, 0.9838, 0.9642], ["O", 0.6762, 0.876, 0.8583]]}, "structure_after_r2scan": {"lattice_angstrom": [[9.567, 5.524, 0.0], [-9.567, 5.524, 0.0], [0.0, 0.0, 47.09]], "sites_fractional": [["Ga", 0.9986, 0.4998, 0.5959], ["Ga", 0.1655, 0.8428, 0.5963], ["Ga", 0.9945, 0.0003, 0.5985], ["Ga", 0.1701, 0.3402, 0.5984], ["Ga", 0.3278, 0.6684, 0.5978], ["Ga", 0.3301, 0.1625, 0.5906], ["Ga", 0.5006, 0.4996, 0.5949], ["Ga", 0.662, 0.8231, 0.5997], ["Ga", 0.5004, 0.0002, 0.5947], ["Ga", 0.6619, 0.3319, 0.5945], ["Ga", 0.8376, 0.6659, 0.5971], ["Ga", 0.8296, 0.1645, 0.5956], ["N", 0.1643, 0.6714, 0.5831], ["N", 0.3367, 0.0011, 0.5804], ["N", 0.1653, 0.1701, 0.5839], ["N", 0.3337, 0.505, 0.5829], ["N", 0.4983, 0.8304, 0.5841], ["N", 0.4956, 0.3313, 0.5811], ["N", 0.6708, 0.6653, 0.5826], ["N", 0.8239, 0.9946, 0.5835], ["N", 0.665, 0.1663, 0.5809], ["N", 0.831, 0.4975, 0.5823], ["N", 0.9974, 0.8364, 0.5823], ["N", 0.0004, 0.3322, 0.5833], ["Ga", 0.1668, 0.6678, 0.5414], ["Ga", 0.3339, 0.9991, 0.5395], ["Ga", 0.1646, 0.1672, 0.5411], ["Ga", 0.333, 0.5009, 0.5414], ["Ga", 0.5003, 0.8322, 0.5418], ["Ga", 0.5004, 0.334, 0.5399], ["Ga", 0.6685, 0.6677, 0.5414], ["Ga", 0.8311, 0.9983, 0.5419], ["Ga", 0.6667, 0.1665, 0.5403], ["Ga", 0.8333, 0.5005, 0.5409], ["Ga", 0.9992, 0.8337, 0.5413], ["Ga", 0.0, 0.3331, 0.5414], ["N", 0.0, 0.5, 0.5271], ["N", 0.1667, 0.8333, 0.5271], ["N", 0.0, 0.0, 0.5271], ["N", 0.1667, 0.3333, 0.5271], ["N", 0.3333, 0.6667, 0.5271], ["N", 0.3333, 0.1667, 0.5271], ["N", 0.5, 0.5, 0.5271], ["N", 0.6667, 0.8333, 0.5271], ["N", 0.5, 0.0, 0.5271], ["N", 0.6667, 0.3333, 0.5271], ["N", 0.8333, 0.6667, 0.5271], ["N", 0.8333, 0.1667, 0.5271], ["Ga", 0.0, 0.5, 0.4855], ["Ga", 0.1667, 0.8333, 0.4855], ["Ga", 0.0, 0.0, 0.4855], ["Ga", 0.1667, 0.3333, 0.4855], ["Ga", 0.3333, 0.6667, 0.4855], ["Ga", 0.3333, 0.1667, 0.4855], ["Ga", 0.5, 0.5, 0.4855], ["Ga", 0.6667, 0.8333, 0.4855], ["Ga", 0.5, 0.0, 0.4855], ["Ga", 0.6667, 0.3333, 0.4855], ["Ga", 0.8333, 0.6667, 0.4855], ["Ga", 0.8333, 0.1667, 0.4855], ["N", 0.1667, 0.6667, 0.4719], ["N", 0.3333, 1.0, 0.4719], ["N", 0.1667, 0.1667, 0.4719], ["N", 0.3333, 0.5, 0.4719], ["N", 0.5, 0.8333, 0.4719], ["N", 0.5, 0.3333, 0.4719], ["N", 0.6667, 0.6667, 0.4719], ["N", 0.8333, 1.0, 0.4719], ["N", 0.6667, 0.1667, 0.4719], ["N", 0.8333, 0.5, 0.4719], ["N", 0.0, 0.8333, 0.4719], ["N", 1.0, 0.3333, 0.4719], ["Ga", 0.1667, 0.6667, 0.4304], ["Ga", 0.3333, 1.0, 0.4304], ["Ga", 0.1667, 0.1667, 0.4304], ["Ga", 0.3333, 0.5, 0.4304], ["Ga", 0.5, 0.8333, 0.4304], ["Ga", 0.5, 0.3333, 0.4304], ["Ga", 0.6667, 0.6667, 0.4304], ["Ga", 0.8333, 1.0, 0.4304], ["Ga", 0.6667, 0.1667, 0.4304], ["Ga", 0.8333, 0.5, 0.4304], ["Ga", 0.0, 0.8333, 0.4304], ["Ga", 1.0, 0.3333, 0.4304], ["N", 0.0, 0.5, 0.4168], ["N", 0.1667, 0.8333, 0.4168], ["N", 0.0, 0.0, 0.4168], ["N", 0.1667, 0.3333, 0.4168], ["N", 0.3333, 0.6667, 0.4168], ["N", 0.3333, 0.1667, 0.4168], ["N", 0.5, 0.5, 0.4168], ["N", 0.6667, 0.8333, 0.4168], ["N", 0.5, 0.0, 0.4168], ["N", 0.6667, 0.3333, 0.4168], ["N", 0.8333, 0.6667, 0.4168], ["N", 0.8333, 0.1667, 0.4168], ["Ga", 0.0, 0.5, 0.3752], ["Ga", 0.1667, 0.8333, 0.3752], ["Ga", 0.0, 0.0, 0.3752], ["Ga", 0.1667, 0.3333, 0.3752], ["Ga", 0.3333, 0.6667, 0.3752], ["Ga", 0.3333, 0.1667, 0.3752], ["Ga", 0.5, 0.5, 0.3752], ["Ga", 0.6667, 0.8333, 0.3752], ["Ga", 0.5, 0.0, 0.3752], ["Ga", 0.6667, 0.3333, 0.3752], ["Ga", 0.8333, 0.6667, 0.3752], ["Ga", 0.8333, 0.1667, 0.3752], ["N", 0.1667, 0.6667, 0.3616], ["N", 0.3333, 1.0, 0.3616], ["N", 0.1667, 0.1667, 0.3616], ["N", 0.3333, 0.5, 0.3616], ["N", 0.5, 0.8333, 0.3616], ["N", 0.5, 0.3333, 0.3616], ["N", 0.6667, 0.6667, 0.3616], ["N", 0.8333, 1.0, 0.3616], ["N", 0.6667, 0.1667, 0.3616], ["N", 0.8333, 0.5, 0.3616], ["N", 0.0, 0.8333, 0.3616], ["N", 1.0, 0.3333, 0.3616], ["H", 0.3333, 1.0, 0.34], ["H", 0.1667, 0.1667, 0.34], ["H", 0.3333, 0.5, 0.34], ["H", 0.5, 0.8333, 0.34], ["H", 0.6667, 0.6667, 0.34], ["H", 0.6667, 0.1667, 0.34], ["H", 0.8333, 0.5, 0.34], ["H", 0.0, 0.8333, 0.34], ["H", 1.0, 0.3333, 0.34], ["Ga", 0.0054, 0.4998, 0.9966], ["Ga", 0.1646, 0.836, 0.9988], ["Ga", 0.9985, 0.9995, 0.0025], ["Ga", 0.1677, 0.3297, 0.0001], ["Ga", 0.3353, 0.6675, 0.0042], ["Ga", 0.3347, 0.1661, 0.9996], ["Ga", 0.5035, 0.502, 1.0], ["Ga", 0.6706, 0.8337, 0.9954], ["Ga", 0.5021, 0.9998, 0.0013], ["Ga", 0.6686, 0.3323, 0.001], ["Ga", 0.8344, 0.6677, 0.0001], ["Ga", 0.8362, 0.1657, 0.9982], ["N", 0.168, 0.6686, 0.0121], ["N", 0.3323, 0.9983, 0.0137], ["N", 0.1695, 0.1659, 0.0139], ["N", 0.3346, 0.5001, 0.0133], ["N", 0.5031, 0.8327, 0.0127], ["N", 0.5014, 0.3349, 0.0136], ["N", 0.6674, 0.6672, 0.013], ["N", 0.831, 0.9981, 0.0135], ["N", 0.6705, 0.1672, 0.0141], ["N", 0.8384, 0.5, 0.0118], ["N", 0.9996, 0.8324, 0.015], ["N", 0.0052, 0.3363, 0.0128], ["Ga", 0.1653, 0.6669, 0.0548], ["Ga", 0.3326, 0.9996, 0.0549], ["Ga", 0.1673, 0.1664, 0.0553], ["Ga", 0.3335, 0.499, 0.0555], ["Ga", 0.5023, 0.8344, 0.055], ["Ga", 0.5001, 0.3334, 0.055], ["Ga", 0.6672, 0.6678, 0.0544], ["Ga", 0.832, 0.9996, 0.0546], ["Ga", 0.6681, 0.167, 0.0551], ["Ga", 0.8345, 0.5003, 0.0543], ["Ga", 0.9999, 0.8331, 0.0556], ["Ga", 0.0002, 0.3336, 0.0543], ["N", 0.0, 0.5, 0.0687], ["N", 0.1667, 0.8333, 0.0687], ["N", 0.0, 0.0, 0.0687], ["N", 0.1667, 0.3333, 0.0687], ["N", 0.3333, 0.6667, 0.0687], ["N", 0.3333, 0.1667, 0.0687], ["N", 0.5, 0.5, 0.0687], ["N", 0.6667, 0.8333, 0.0687], ["N", 0.5, 0.0, 0.0687], ["N", 0.6667, 0.3333, 0.0687], ["N", 0.8333, 0.6667, 0.0687], ["N", 0.8333, 0.1667, 0.0687], ["Ga", 0.0, 0.5, 0.1103], ["Ga", 0.1667, 0.8333, 0.1103], ["Ga", 0.0, 0.0, 0.1103], ["Ga", 0.1667, 0.3333, 0.1103], ["Ga", 0.3333, 0.6667, 0.1103], ["Ga", 0.3333, 0.1667, 0.1103], ["Ga", 0.5, 0.5, 0.1103], ["Ga", 0.6667, 0.8333, 0.1103], ["Ga", 0.5, 0.0, 0.1103], ["Ga", 0.6667, 0.3333, 0.1103], ["Ga", 0.8333, 0.6667, 0.1103], ["Ga", 0.8333, 0.1667, 0.1103], ["N", 0.1667, 0.6667, 0.1239], ["N", 0.3333, 1.0, 0.1239], ["N", 0.1667, 0.1667, 0.1239], ["N", 0.3333, 0.5, 0.1239], ["N", 0.5, 0.8333, 0.1239], ["N", 0.5, 0.3333, 0.1239], ["N", 0.6667, 0.6667, 0.1239], ["N", 0.8333, 1.0, 0.1239], ["N", 0.6667, 0.1667, 0.1239], ["N", 0.8333, 0.5, 0.1239], ["N", 0.0, 0.8333, 0.1239], ["N", 1.0, 0.3333, 0.1239], ["Ga", 0.1667, 0.6667, 0.1655], ["Ga", 0.3333, 1.0, 0.1655], ["Ga", 0.1667, 0.1667, 0.1655], ["Ga", 0.3333, 0.5, 0.1655], ["Ga", 0.5, 0.8333, 0.1655], ["Ga", 0.5, 0.3333, 0.1655], ["Ga", 0.6667, 0.6667, 0.1655], ["Ga", 0.8333, 1.0, 0.1655], ["Ga", 0.6667, 0.1667, 0.1655], ["Ga", 0.8333, 0.5, 0.1655], ["Ga", 0.0, 0.8333, 0.1655], ["Ga", 1.0, 0.3333, 0.1655], ["N", 0.0, 0.5, 0.1791], ["N", 0.1667, 0.8333, 0.1791], ["N", 0.0, 0.0, 0.1791], ["N", 0.1667, 0.3333, 0.1791], ["N", 0.3333, 0.6667, 0.1791], ["N", 0.3333, 0.1667, 0.1791], ["N", 0.5, 0.5, 0.1791], ["N", 0.6667, 0.8333, 0.1791], ["N", 0.5, 0.0, 0.1791], ["N", 0.6667, 0.3333, 0.1791], ["N", 0.8333, 0.6667, 0.1791], ["N", 0.8333, 0.1667, 0.1791], ["Ga", 0.0, 0.5, 0.2206], ["Ga", 0.1667, 0.8333, 0.2206], ["Ga", 0.0, 0.0, 0.2206], ["Ga", 0.1667, 0.3333, 0.2206], ["Ga", 0.3333, 0.6667, 0.2206], ["Ga", 0.3333, 0.1667, 0.2206], ["Ga", 0.5, 0.5, 0.2206], ["Ga", 0.6667, 0.8333, 0.2206], ["Ga", 0.5, 0.0, 0.2206], ["Ga", 0.6667, 0.3333, 0.2206], ["Ga", 0.8333, 0.6667, 0.2206], ["Ga", 0.8333, 0.1667, 0.2206], ["N", 0.1667, 0.6667, 0.2342], ["N", 0.3333, 1.0, 0.2342], ["N", 0.1667, 0.1667, 0.2342], ["N", 0.3333, 0.5, 0.2342], ["N", 0.5, 0.8333, 0.2342], ["N", 0.5, 0.3333, 0.2342], ["N", 0.6667, 0.6667, 0.2342], ["N", 0.8333, 1.0, 0.2342], ["N", 0.6667, 0.1667, 0.2342], ["N", 0.8333, 0.5, 0.2342], ["N", 0.0, 0.8333, 0.2342], ["N", 1.0, 0.3333, 0.2342], ["H", 0.3333, 1.0, 0.2559], ["H", 0.1667, 0.1667, 0.2559], ["H", 0.3333, 0.5, 0.2559], ["H", 0.5, 0.8333, 0.2559], ["H", 0.6667, 0.6667, 0.2559], ["H", 0.6667, 0.1667, 0.2559], ["H", 0.8333, 0.5, 0.2559], ["H", 0.0, 0.8333, 0.2559], ["H", 1.0, 0.3333, 0.2559], ["Nd", 0.5975, 0.5216, 0.7736], ["O", 0.4489, 0.6854, 0.8529], ["Si", 0.2044, 0.3733, 0.7869], ["Si", 0.5527, 0.9813, 0.8078], ["O", 0.2088, 0.0785, 0.7481], ["O", 0.1987, 0.0207, 0.6894], ["Nd", 0.3372, 0.0809, 0.7926], ["Nd", 0.307, 0.3268, 0.8618], ["Nd", 0.9976, 0.6941, 0.8073], ["O", 0.5864, 0.847, 0.8064], ["O", 0.5391, 0.1775, 0.9178], ["O", 0.8576, 0.4571, 0.7959], ["O", 0.9985, 0.504, 0.6349], ["O", 0.6292, 0.7623, 0.6375], ["O", 0.6662, 0.603, 0.6779], ["O", 0.1261, 0.8332, 0.9607], ["Si", 0.1357, 0.5303, 0.9314], ["O", 0.189, 0.4403, 0.8576], ["O", 0.2997, 0.6669, 0.6379], ["O", 0.534, 0.9294, 0.9004], ["O", 0.8551, 0.72, 0.7716], ["O", 0.7944, 0.1791, 0.634], ["O", 0.6266, 0.9641, 0.7096], ["O", 0.6643, 0.1749, 0.8734], ["O", 0.2181, 0.121, 0.8917], ["O", 0.2877, 0.9133, 0.725], ["Si", 0.5308, 0.0685, 0.8919], ["O", 0.1067, 0.4235, 0.8045], ["Nd", 0.8313, 0.2787, 0.9233], ["O", 0.4335, 0.2072, 0.7157], ["O", 0.8797, 0.667, 0.6358], ["Si", 0.5664, 0.6144, 0.6549], ["O", 0.6386, 0.6495, 0.8291], ["Si", 0.2848, 0.0668, 0.7192], ["O", 0.0297, 0.6683, 0.7394], ["Si", 0.3364, 0.4492, 0.9442], ["Nd", 0.6973, 0.862, 0.9117], ["O", 0.5088, 0.4841, 0.6328], ["Nd", 0.2985, 0.8847, 0.6666], ["O", 0.2937, 0.5732, 0.9449], ["Si", 0.6791, 0.5874, 0.8578], ["O", 0.8081, 0.4688, 0.9089], ["O", 0.8475, 0.6941, 0.9612], ["Nd", 0.3016, 0.5017, 0.7265], ["O", 0.5046, 0.0219, 0.9628], ["Nd", 0.845, 0.1201, 0.8526], ["O", 0.1141, 0.6207, 0.8395], ["O", 0.9699, 0.8581, 0.9173], ["O", 0.791, 0.0227, 0.7517], ["Nd", 0.8815, 0.2699, 0.7738], ["O", 0.2097, 0.319, 0.9618], ["O", 0.5106, 0.0178, 0.6348], ["Nd", 0.9702, 0.9745, 0.7571], ["Nd", 0.3121, 0.7682, 0.8672], ["Nd", 0.9667, 0.6797, 0.8907], ["O", 0.6985, 0.1292, 0.8136], ["Nd", 0.5376, 0.8417, 0.7482], ["O", 0.4323, 0.9442, 0.8307], ["Si", 0.5021, 0.1568, 0.952], ["O", 0.3566, 0.4002, 0.913], ["O", 0.1506, 0.6452, 0.9079], ["O", 0.8651, 0.0914, 0.9027], ["O", 0.1155, 0.3196, 0.7574], ["O", 0.9745, 0.0179, 0.6354], ["Nd", 0.073, 0.1487, 0.9246], ["Si", 0.2632, 0.5254, 0.6564], ["Si", 0.6459, 0.1668, 0.6451], ["O", 0.8245, 0.5953, 0.8478], ["O", 0.2122, 0.2511, 0.806], ["Si", 0.0824, 0.4598, 0.8381], ["O", 0.2842, 0.6908, 0.7411], ["Si", 0.8819, 0.6728, 0.739], ["O", 0.5318, 0.3114, 0.7964], ["O", 0.9205, 0.3562, 0.8463], ["O", 0.1322, 0.8646, 0.8613], ["Si", 0.5928, 0.77, 0.8364], ["O", 0.3617, 0.484, 0.7796], ["O", 0.6298, 0.296, 0.6326], ["O", 0.7011, 0.6581, 0.8893], ["O", 0.4866, 0.4994, 0.9601], ["O", 0.3124, 0.1282, 0.8412], ["O", 0.9114, 0.8094, 0.7209], ["O", 0.0707, 0.3749, 0.9173], ["O", 0.9379, 0.1116, 0.8018], ["Si", 0.2445, 0.0267, 0.8685], ["O", 0.0753, 0.9752, 0.8032], ["Si", 0.9873, 0.8378, 0.9509], ["O", 0.8616, 0.177, 0.9608], ["Nd", 0.6366, 0.3875, 0.6925], ["O", 0.8379, 0.2416, 0.7242], ["O", 0.3696, 0.0034, 0.8822], ["Si", 0.9516, 0.5943, 0.6552], ["O", 0.6613, 0.8268, 0.9576], ["O", 0.5615, 0.4242, 0.8634], ["O", 0.1652, 0.4867, 0.6849], ["O", 0.5266, 0.632, 0.7396], ["O", 0.9069, 0.0773, 0.6981], ["Nd", 0.9668, 0.8887, 0.6709], ["Nd", 0.933, 0.3028, 0.6749], ["O", 0.8624, 0.4754, 0.6787], ["Si", 0.786, 0.0742, 0.7183], ["O", 0.4142, 0.5699, 0.6725], ["Nd", 0.6961, 0.3352, 0.8313], ["O", 0.0276, 0.5087, 0.9575], ["O", 0.3673, 0.1687, 0.9605], ["O", 0.1849, 0.3841, 0.637], ["O", 0.6439, 0.3082, 0.9612], ["O", 0.0709, 0.726, 0.6726], ["O", 0.197, 0.8238, 0.7784], ["O", 0.0594, 0.1265, 0.8503], ["O", 0.6663, 0.194, 0.6782], ["O", 0.1989, 0.9239, 0.6312], ["Nd", 0.6079, 0.45, 0.9203], ["O", 0.4995, 0.9973, 0.7769], ["Si", 0.0674, 0.1061, 0.8168], ["Si", 0.1979, 0.774, 0.7461], ["O", 0.7421, 0.5222, 0.7345], ["O", 0.0031, 0.986, 0.9633], ["O", 0.7119, 0.8838, 0.8566]]}, "definitions": "The barrier for holes is the channel's valence edge less the insulator's, and that for electrons is the insulator's conduction edge less the channel's. By our own rule, the glass's valence edge passes over one filled level for every 20 anions, which in oxides usually puts it 0.2 to 0.7 eV under the highest, and with nitrogen can put it further. Its conduction edge passes over up to as many empty levels that are spread over fewer than ten atoms.", "run_times": ["r²SCAN and HSE06 on the channel's crystal in our DFT code (4 atoms): 11 s on 16 vCPUs (Intel Xeon).", "melt, quench and vibrations of the glass with PET-MAD, 6 runs (99 atoms): 1,930 to 2,028 s each on 4 vCPUs (AMD EPYC).", "r²SCAN relaxation of the glass in our DFT code, 6 runs (99 atoms): 196 to 910 s each on 16 vCPUs (Intel Xeon).", "levels of the glass in our DFT code, once with HSE06 and twice with dielectric-dependent PBE0, 6 runs (99 atoms): 244 to 533 s each on 16 vCPUs (Intel Xeon).", "melt and quench of the insulator on the channel with PET-MAD, 10 runs (287 atoms): 905 to 2,246 s each on 16 vCPUs (AMD EPYC, Intel Xeon).", "r²SCAN relaxation of the stack in our DFT code, 10 runs (377 atoms): 560 to 1,309 s each on 16 vCPUs (Intel Xeon)."]}